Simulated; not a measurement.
{"formula": "KEr2CuSe4", "space_group": "Cmcm", "property": "refractive index and optical absorption", "method": {"name": "r²SCAN by independent particles, moved to HSE06's gap, without excitons, local fields, phonons or spin–orbit coupling", "program": "our DFT code"}, "notes": ["The 4f electrons of Er are held in the core, so every transition from or to them is missing, and the real crystal can absorb light below these onsets.", "The onsets share the error of HSE06's gap. In our tests on 80 compounds of Cu or Ag, HSE06 missed the measured gap by 0.35 eV on average, and was usually too narrow.", "Coordinates of k are in the reciprocal axes of the conventional cell.", "The remaining notes are on the crystal's structure and ground state.", "Er is calculated as trivalent, with its 4f electrons held in the core, so their moment and levels are left out. Its PAW file is pslibrary's, regenerated with an added f projector that was set by agreement with VASP.", "r²SCAN puts Cu's and Ag's filled d levels too high, so such a compound's gap is typically 0.6 to 1.1 eV too narrow, and can close."], "caution": "Some of these results are doubtful; see the notes after them.", "structure": {"cell": {"a": 4.067, "b": 13.858, "c": 14.196}, "sites": [["K", "4c", 0, 0.1127, 0.25], ["Er", "8f", 0, 0.3657, 0.0648], ["Cu", "4c", 0, 0.8393, 0.25], ["Se", "4a", 0, 0, 0], ["Se", "4c", 0, 0.4356, 0.25], ["Se", "8f", 0, 0.265, 0.611]], "relaxed_in": "r²SCAN", "starting_structure": "a measured one from the Crystallography Open Database"}, "values": {"refractive_index_at_long_wavelengths": 2.48, "electronic_permittivity": 6.16, "refractive_index_at_589_nm": 2.69, "refractive_index_at_589_nm_by_polarisation": {"along a": 2.71, "along b": 2.62, "along c": 2.75}, "birefringence_at_long_wavelengths": 0.108, "birefringence_at_589_nm": 0.128, "abbe_number": null, "onset_of_direct_absorption_at_1_per_μm_eV": 2.24, "onset_above_band_gap_eV": 0.49, "onset_of_direct_absorption_at_10_per_μm_eV": 3.5, "direct_absorption_at_589_nm_per_μm": 0.14, "efficiency_of_an_ideal_solar_cell_0.5_μm_thick_by_direct_absorption_percent": 11.2}, "ground_state": {"method": "r²SCAN", "program": "our DFT code", "energy_above_hull_meV_per_atom": 0, "magnetic_order_without_4f_moments": "none"}, "notes_on_the_results": {"notes": ["Every transition is moved up by 0.68 eV, which makes the least direct gap 1.97 eV, as in HSE06. The band gap in HSE06 is 1.75 eV, and without phonons nothing is absorbed between the two.", "The transition across r²SCAN's least direct gap, at the zone-boundary point k = (0, 1, 0), is forbidden or nearly so: its Kane energy 2|p|²/m is under 0.01 eV. The first transition at that point whose mean Kane energy is 1 eV or more lies 1.52 eV higher.", "Some polarisation reaches 1 per μm at 2.23 eV, and at 3.27 eV all of them do, a spread of 1.05 eV. By axis, it is first reached at 2.25 eV along a, 2.23 eV along b and 3.27 eV along c. In between, the strongest absorption falls back to 1.5 per μm, at 3.01 eV.", "Up to 9 eV, the mean ε₂, smoothed, has peaks of 0.32 at 2.5 eV, 9.4 at 4.2 eV, 7.1 at 6.0 eV and 7.1 at 8.2 eV.", "Light of 589 nm lies above the direct gap, so the index there is the real part of a complex one, which we haven't tested and which can change fast with the wavelength. The mean index rises by 0.1300 from 656 to 486 nm, for an Abbe number of 13.0, which doesn't count, since the crystal absorbs at or near those wavelengths.", "Sunlight (AM1.5G) offers 21.1 mA/cm² above the band gap of 1.75 eV, of which a film 500 nm thick on a mirror, with no reflection at its front, absorbs 8.6 by direct transitions. With only the radiative loss of a perfect absorber with that gap, a film's efficiency would be 11.2%."], "on_the_method": {"known_error": "We have no test with 4f electrons held in the core, and in our tests on 54 other crystals with direct gaps over 1.2 eV, it missed the refractive index measured below the gap by 3% on average."}}, "run_times": {"this_property": ["Our DFT code, HSE06 single point with band energies (16 atoms, 40 k-points, bands at 2 k-points): 2.7 min on 32 vCPUs (AMD EPYC).", "Our DFT code, r²SCAN single point with independent-particle optics, 2 runs (16 atoms, 48 k-points): 43 s (1 k-point for the optics, 45 empty bands) and 12 min (93 empty bands) on 4 vCPUs (AMD EPYC).", "Together these used 2.3 vCPU-hours."]}}